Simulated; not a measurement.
{"title": "S in place of Ge, by its depth in Cl-covered Ge(110)", "sort": "surface segregation", "process": "epitaxy on Ge from the vapour, or its doping, pretreatment or contamination", "equation": "S (deep) + Ge (shallow) → S (shallow) + Ge (deep)", "surface": "Cl-covered Ge(110): unreconstructed. Each dangling bond bears Cl. That layer is crowded, so taking an atom from it also relieves strain.", "series": [{"series": "surface segregation, as the dopant changes (crystal: Ge; face: (110); cover: Cl)", "what_changes": "the dopant", "here": "S"}, {"series": "surface segregation, as the crystal changes (dopant: S; face: (110); cover: Cl)", "what_changes": "the crystal", "here": "Ge"}, {"series": "surface segregation, as the face changes (dopant: S; crystal: Ge; cover: Cl)", "what_changes": "the face", "here": "(110)"}, {"series": "surface segregation, as the cover changes (dopant: S; crystal: Ge; face: (110))", "what_changes": "the cover", "here": "Cl"}], "method": {"slab": "The slab has 9 atomic layers, and was built at the bulk's r²SCAN+rVV10 lattice constants. Its lowest layer is held, as is the underside's ending of H. The top's reconstruction and cover were chosen, and weren't tested against others. The dopant was relaxed from the lattice's sites, and from those with four neighbours in the lattice also with one bond stretched. No other form, such as an interstitial, was searched for. For this record DFT relaxed all but the 24 held atoms of the slab's 132 (Ge₁₀₇H₁₂SCl₁₂), in a periodic cell of 12.00 by 11.31 Å at 90° (1.36 nm²) that is 32.5 Å high.", "dft": "Plane-wave PAW DFT in our DFT code, with a cutoff of 510 eV (around which the plane waves fade out), a 2×2 mesh of k-points shifted from Γ by 0.5 and 0.5 of a step, Gaussian smearing of 0.02 eV and a dipole correction. Each gas is one molecule in a box, at the same cutoff. Structures were converged on r²SCAN+rVV10's own forces, to 0.03 eV/Å unless a doubt says otherwise, by our optimiser, in which a learned potential only chooses the next point. Each energy is then a single point with a search for lower electronic states, magnetic ones included. The values in HSE06-D3(BJ), rev-vdW-DF2, RPBE and ωB97M-V are such single points on r²SCAN+rVV10's structures, and not those methods' own minima or saddles. RPBE has no dispersion term, so can put a state that dispersion binds, as it does a large adsorbed molecule, far too high.", "search": "Each slab was relaxed by DFT from the built lattice, with no search for rebuilt forms, so a lower form may exist."}, "known_errors": ["This sort of step missed our check against measurements. Against 6 measured segregation enthalpies on Si(001) and Ge(001), r²SCAN+rVV10 was off by 0.29 eV on average (53% of their mean size), and too low in 4. On the same structures the error was 0.30 eV (53%) in HSE06-D3(BJ), 0.26 eV (47%) in rev-vdW-DF2, 0.28 eV (51%) in RPBE. Of 9 differences over 0.3 eV between those cases, r²SCAN+rVV10 had the right sign in 8, and was off by 0.39 eV (72%) on average. The references are all one laboratory's, from growth that may not have reached equilibrium, and no compound was checked.", "On our structures, mostly of non-metals, VASP's single points repeated 133 of r²SCAN+rVV10's barriers to 0.008 eV on average (1% of their mean size), and 159 reaction energies to 0.012 eV (1%). A finer k-mesh moved such values by under 0.01 eV on average (under 1%), and by 0.17 eV at most.", "Segregation energies can depend more on the k-mesh than that average, where the dopant gives a carrier. A dopant can also give its carrier to the surface's own states, and its energy then needn't have levelled off by the deep reference's layer.", "Energies are electronic ones, extrapolated to no smearing, with no zero-point, thermal or entropy terms and no spin–orbit coupling. They hold for this slab and coverage, and the slab's size wasn't varied for this case."], "doubts": ["Some of these results are doubtful; see the notes after them."], "values": [{"quantity": "segregation energy to the top atomic layer", "definition": "The neutral slab's energy with the S atom there, less that with it in the sixth atomic layer, so it's negative where the shallower site is favoured. There is one S atom to 136 Å² of the face, so neither state is the dilute bulk's. In a covered site the S atom starts bonded to that site's Cl.", "eV": {"r²SCAN+rVV10": -0.67, "HSE06-D3(BJ)": -0.68, "rev-vdW-DF2": -0.67, "RPBE": -0.79}, "agreement": "The slab's 3 methods with dispersion agree on the sign, and span 0.01 eV, or 1% of r²SCAN+rVV10's value. RPBE, without dispersion, has the same sign as r²SCAN+rVV10."}, {"quantity": "segregation energy to the second atomic layer", "definition": "As for the value before, at this site.", "eV": {"r²SCAN+rVV10": -1.03, "HSE06-D3(BJ)": -1.12, "rev-vdW-DF2": -1.23, "RPBE": -1.34}, "agreement": "The slab's 3 methods with dispersion agree on the sign, and span 0.20 eV, or 19% of r²SCAN+rVV10's value. RPBE, without dispersion, has the same sign as r²SCAN+rVV10."}, {"quantity": "segregation energy to the third atomic layer", "definition": "As for the value before, at this site.", "eV": {"r²SCAN+rVV10": -0.4, "HSE06-D3(BJ)": -0.43, "rev-vdW-DF2": -0.62, "RPBE": -0.75}, "agreement": "The slab's 3 methods with dispersion agree on the sign, and span 0.22 eV, or 55% of r²SCAN+rVV10's value. RPBE, without dispersion, has the same sign as r²SCAN+rVV10."}, {"quantity": "segregation energy to the fourth atomic layer", "definition": "As for the value before, at this site.", "eV": {"r²SCAN+rVV10": -0.17, "HSE06-D3(BJ)": -0.32, "rev-vdW-DF2": -0.19, "RPBE": -0.25}, "agreement": "The slab's 3 methods with dispersion agree on the sign, and span 0.15 eV, or 88% of r²SCAN+rVV10's value. RPBE, without dispersion, has the same sign as r²SCAN+rVV10."}, {"quantity": "segregation energy to the top atomic layer, with that site's Cl gone to the gas as ½ Cl₂", "definition": "The energy of the slab with a bare S atom in its top layer and of half a Cl₂ molecule, less that of the wholly covered slab with the S atom in the sixth atomic layer.", "eV": {"r²SCAN+rVV10": -0.3, "HSE06-D3(BJ)": -0.52, "rev-vdW-DF2": -0.19, "RPBE": -0.79}, "agreement": "The slab's 3 methods with dispersion agree on the sign, and span 0.33 eV, or 110% of r²SCAN+rVV10's value. RPBE, without dispersion, has the same sign as r²SCAN+rVV10."}], "notes": ["HSE06-D3(BJ)'s values are less sure, since the program warned of the state “S in the third atomic layer” (dispersion reference change)."], "states": {"about": "All of these are r²SCAN+rVV10's, unless a key names another method. An atom's number is its place in the cell, and a bonded neighbour is any atom within about 1.3 times the sum of the covalent radii, which at a saddle can be a mere contact. Bader's charges are left out where their basins were doubtful, and on a slab with covalent bonds between like atoms, where their signs can mislead. Löwdin's are on another scale, and are too positive by the electrons that their orbitals miss, as their mean shows. Atoms' moments are Hirshfeld's. A slab's gap and edges are those of the whole thin slab at its k-points, surface states and underside included, so they aren't the material's own. Those points omit Γ, so they can overstate even the slab's gap, and serve only to compare states. Where a molecule has no bound empty level, its LUMO is a state of its box. The dipole is the whole cell's, and is positive where its positive end is on top.", "each": [{"state": "S in the top atomic layer", "formula": "Ge₁₀₇H₁₂SCl₁₂", "forms_relaxed_by_dft": 1, "bonded_neighbours_Å": {"S8": "Cl131 2.32, Ge4 2.39, Ge5 2.40, Ge20 2.55"}, "loewdin_charges_e": {"S8": 0.19, "mean of all atoms": 0.03}, "gap_eV": {"r²SCAN+rVV10": 1.31, "HSE06-D3(BJ)": 1.67}, "band_edges_from_the_vacuum_eV": {"r²SCAN+rVV10": {"highest_filled": -6.62, "lowest_empty": -5.32}, "HSE06-D3(BJ)": {"highest_filled": -6.87, "lowest_empty": -5.2}}, "dipole_e_Å": -1.49, "positions_Å": "Ge4 2.11 4.38 23.08; Ge5 5.89 4.38 23.08; S8 4.00 5.77 23.58; Ge20 4.00 6.84 21.26; Cl131 4.00 5.41 25.87"}, {"state": "S in the second atomic layer", "formula": "Ge₁₀₇H₁₂SCl₁₂", "forms_relaxed_by_dft": 2, "bonded_neighbours_Å": {"S20": "Ge32 2.36, Ge23 2.42, Ge22 2.42"}, "loewdin_charges_e": {"S20": -0.08, "mean of all atoms": 0.03}, "gap_eV": {"r²SCAN+rVV10": 1.02, "HSE06-D3(BJ)": 1.39}, "band_edges_from_the_vacuum_eV": {"r²SCAN+rVV10": {"highest_filled": -6.67, "lowest_empty": -5.65}, "HSE06-D3(BJ)": {"highest_filled": -6.93, "lowest_empty": -5.55}}, "dipole_e_Å": -1.62, "positions_Å": "S20 4.00 7.03 21.00; Ge22 2.00 8.39 21.10; Ge23 6.00 8.39 21.10; Ge32 4.00 5.66 19.08"}, {"state": "S in the third atomic layer", "formula": "Ge₁₀₇H₁₂SCl₁₂", "forms_relaxed_by_dft": 2, "bonded_neighbours_Å": {"S32": "Ge44 2.36, Ge28 2.43, Ge29 2.43"}, "loewdin_charges_e": {"S32": -0.08, "mean of all atoms": 0.03}, "gap_eV": {"r²SCAN+rVV10": 0.9, "HSE06-D3(BJ)": 1.23}, "band_edges_from_the_vacuum_eV": {"r²SCAN+rVV10": {"highest_filled": -6.64, "lowest_empty": -5.74}, "HSE06-D3(BJ)": {"highest_filled": -6.87, "lowest_empty": -5.64}}, "dipole_e_Å": -1.67, "positions_Å": "Ge28 1.99 4.24 19.17; Ge29 6.01 4.24 19.17; S32 4.00 5.59 18.91; Ge44 4.00 7.07 17.07"}, {"state": "S in the fourth atomic layer", "formula": "Ge₁₀₇H₁₂SCl₁₂", "forms_relaxed_by_dft": 2, "bonded_neighbours_Å": {"S44": "Ge56 2.36, Ge46 2.39, Ge47 2.39"}, "loewdin_charges_e": {"S44": -0.13, "mean of all atoms": 0.03}, "gap_eV": {"r²SCAN+rVV10": 0.81, "HSE06-D3(BJ)": 1.15}, "band_edges_from_the_vacuum_eV": {"r²SCAN+rVV10": {"highest_filled": -6.51, "lowest_empty": -5.7}, "HSE06-D3(BJ)": {"highest_filled": -6.73, "lowest_empty": -5.58}}, "dipole_e_Å": -1.6, "positions_Å": "S44 4.00 7.58 16.45; Ge46 1.93 8.53 17.17; Ge47 6.07 8.53 17.17; Ge56 4.00 5.63 15.12"}, {"state": "S in the sixth atomic layer", "formula": "Ge₁₀₇H₁₂SCl₁₂", "forms_relaxed_by_dft": 2, "bonded_neighbours_Å": {"S68": "Ge80 2.49, Ge71 2.54, Ge70 2.54, Ge56 2.58"}, "loewdin_charges_e": {"S68": -0.09, "mean of all atoms": 0.03}, "gap_eV": {"r²SCAN+rVV10": 0.5, "HSE06-D3(BJ)": 0.67}, "band_edges_from_the_vacuum_eV": {"r²SCAN+rVV10": {"highest_filled": -5.76, "lowest_empty": -5.26}, "HSE06-D3(BJ)": {"highest_filled": -5.8, "lowest_empty": -5.14}}, "dipole_e_Å": -1.45, "positions_Å": "Ge56 4.00 5.59 15.34; S68 4.00 7.04 13.21; Ge70 1.94 8.52 13.22; Ge71 6.06 8.52 13.22; Ge80 4.00 5.61 11.17"}, {"state": "S in the top atomic layer, without that site's Cl", "formula": "Ge₁₀₇H₁₂SCl₁₁", "forms_relaxed_by_dft": 1, "bonded_neighbours_Å": {"S8": "Ge20 2.28, Ge5 2.30, Ge4 2.67"}, "loewdin_charges_e": {"S8": -0.1, "mean of all atoms": 0.03}, "moments_muB": {"cell": 1.0, "Ge4": 0.23, "S8": 0.18}, "gap_eV": {"r²SCAN+rVV10": 0.42, "HSE06-D3(BJ)": 0.68}, "band_edges_from_the_vacuum_eV": {"r²SCAN+rVV10": {"highest_filled": -5.59, "lowest_empty": -5.17}, "HSE06-D3(BJ)": {"highest_filled": -5.73, "lowest_empty": -5.05}}, "dipole_e_Å": -1.32, "positions_Å": "Ge4 2.21 4.48 23.29; Ge5 5.96 4.48 23.10; S8 4.32 6.10 23.14; Ge20 4.07 7.08 21.10"}, {"state": "Cl₂ in the gas", "formula": "Cl₂", "bonded_neighbours_Å": {"Cl1": "Cl2 1.99"}, "loewdin_charges_e": {"Cl1": 0.05, "mean of all atoms": 0.05}, "homo_lumo_gap_eV": {"r²SCAN+rVV10": 3.47, "HSE06-D3(BJ)": 4.75}}]}, "notes_on_the_results": {"doubts": ["As DFT relaxed the state “S in the fourth atomic layer”, Ge32–S44 parted.", "The slab is bonded otherwise in the state “S in the second atomic layer” than in “S in the sixth atomic layer” (Ge8–S20 parted), so the energy between them includes that rebuilding.", "The slab is bonded otherwise in the state “S in the fourth atomic layer” than in “S in the sixth atomic layer” (Ge32–S44 parted), so the energy between them includes that rebuilding."]}, "run_times": ["r²SCAN+rVV10 relaxation in our DFT code, with the learned potential PET-MAD choosing the steps, 9 runs (132 atoms): 464 to 1,046 s each on 16 vCPUs (AMD EPYC, Intel Xeon).", "r²SCAN+rVV10 single point in our DFT code, with a search for lower electronic states, 9 runs (132 atoms): 376 to 886 s each on 16 vCPUs (AMD EPYC, Intel Xeon, Intel Xeon 6975P-C).", "r²SCAN+rVV10 relaxation in our DFT code, with the learned potential PET-MAD choosing the steps (131 atoms): 1,661 s on 32 vCPUs (Intel Xeon).", "r²SCAN+rVV10 single point in our DFT code, with a search for lower electronic states (131 atoms): 293 s on 32 vCPUs (AMD EPYC).", "r²SCAN+rVV10 relaxation of a molecule in our DFT code, with the learned potential PET-MAD choosing the steps (2 atoms): 25 s on 8 vCPUs (AMD EPYC).", "r²SCAN+rVV10 single point of a molecule in our DFT code, with a search for lower electronic states (2 atoms): 19 s on 8 vCPUs (AMD EPYC).", "rev-vdW-DF2 single point in our DFT code, with a search for lower electronic states, 5 runs (132 atoms): 269 to 435 s each on 16 vCPUs (AMD EPYC, Intel Xeon).", "RPBE single point in our DFT code, with a search for lower electronic states, 5 runs (132 atoms): 275 to 908 s each on 16 vCPUs (AMD EPYC, Intel Xeon).", "HSE06-D3(BJ) single point in our DFT code, with a search for lower electronic states, 5 runs (132 atoms): 816 to 2,023 s each on 32 vCPUs (AMD EPYC, Intel Xeon).", "ωB97M-V single point in our DFT code, with a search for lower electronic states (132 atoms): 4,078 s on 32 vCPUs (AMD EPYC).", "rev-vdW-DF2 single point in our DFT code, with a search for lower electronic states (131 atoms): 279 s on 32 vCPUs (AMD EPYC).", "RPBE single point in our DFT code, with a search for lower electronic states (131 atoms): 206 s on 32 vCPUs (AMD EPYC).", "HSE06-D3(BJ) single point in our DFT code, with a search for lower electronic states (131 atoms): 789 s on 60 vCPUs (AMD EPYC).", "rev-vdW-DF2 single point of a molecule in our DFT code, with a search for lower electronic states (2 atoms): 15 s on 8 vCPUs (Intel Xeon).", "RPBE single point of a molecule in our DFT code, with a search for lower electronic states (2 atoms): 8 s on 8 vCPUs (Intel Xeon).", "HSE06-D3(BJ) single point of a molecule in our DFT code, with a search for lower electronic states (2 atoms): 13 s on 8 vCPUs (Intel Xeon).", "ωB97M-V single point of a molecule in our DFT code, with a search for lower electronic states (2 atoms): 32 s on 8 vCPUs (Intel Xeon)."]}